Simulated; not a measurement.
{"formula": "FeTe6O13", "space_group": "P-1", "property": "band gap and magnetic moments under pressure", "method": {"name": "r²SCAN+U (U = 2.5 eV on Fe), from cells of slightly less and more volume with the shape and atoms relaxed, at 0 K", "program": "dft", "known_error": "In our tests of r²SCAN on nine mostly stiff crystals without moments, the gap's dE/d ln V was on average 1.0 eV from the measured one and its dE/dP 7 meV per GPa, though a soft crystal's error per GPa can be many times that, and those tests say nothing of a magnet's slopes."}, "notes": ["The slopes leave out spin–orbit coupling, which can change them.", "The remaining notes are on the crystal's structure and ground state.", "The crystal's structure is within 0.1 Å of space group R-3.", "In our tests on oxides, the gap in r²SCAN with a U missed measured ones by 0.5 eV on average, and was about as often too wide as too narrow.", "r²SCAN+U can choose the wrong magnetic order, or give one to a crystal that really has none.", "With a U, an order of the d orbitals can distort a crystal far more than it really does."], "caution": "Some of these results are doubtful; see the notes after them.", "values": {"gap_slope_with_pressure_meV_per_GPa": -5.2, "gap_slope_with_log_volume_eV": 0.24, "least_direct_gap_slope_with_log_volume_eV": null, "log_moment_slope_with_log_volume": 0.01, "hydrostatic_bulk_modulus_GPa": 46.1}, "structure": {"cell": {"a": 8.692, "b": 8.721, "c": 8.731, "alpha": 71.92, "beta": 72.01, "gamma": 72.11}, "sites": [["Fe", "2i", 0.2431, 0.2422, 0.2428], ["Te", "2i", 0.031, 0.9209, 0.3229], ["Te", "2i", 0.0777, 0.6773, 0.9706], ["Te", "2i", 0.1668, 0.4871, 0.5575], ["Te", "2i", 0.3248, 0.0295, 0.9202], ["Te", "2i", 0.4418, 0.8331, 0.5135], ["Te", "2i", 0.4876, 0.5577, 0.1663], ["O", "2i", 0.0441, 0.383, 0.1342], ["O", "2i", 0.101, 0.4224, 0.3973], ["O", "2i", 0.11, 0.8751, 0.8008], ["O", "2i", 0.1257, 0.1986, 0.8887], ["O", "2i", 0.1366, 0.0418, 0.3837], ["O", "2i", 0.1972, 0.699, 0.4453], ["O", "2i", 0.2003, 0.8889, 0.1253], ["O", "2i", 0.3001, 0.5551, 0.8045], ["O", "2i", 0.385, 0.1357, 0.0405], ["O", "2i", 0.3973, 0.1011, 0.422], ["O", "2i", 0.4118, 0.4112, 0.4109], ["O", "2i", 0.4213, 0.3975, 0.1016], ["O", "2i", 0.446, 0.196, 0.6983]], "relaxed_in": "r²SCAN+U (U = 2.5 eV on Fe)", "starting_structure": "a calculated one from the Materials Project"}, "ground_state": {"method": "r²SCAN+U", "program": "dft", "energy_above_hull_meV_per_atom": 2, "band_gap_eV": 2.14, "band_gap_with_spin_orbit_eV": 2.09, "magnetic_order": "antiferromagnetic"}, "notes_on_the_results": {"notes": ["With 2% less and more volume (steps of 0.02 in ln V), and the shape and atoms relaxed, in the same magnetic order, the pressure changes by +0.98 and −0.86 GPa, which is a bulk modulus of 46.1 GPa. Each 1% of volume changes a by 0.31%, b by 0.36% and c by 0.35%, and the angles too.", "The r²SCAN+U gap changes by −7 meV when squeezed and by +2 meV when stretched, so dE/d ln V is 0.24 eV and dE/dP is −5.2 meV per GPa. The two sides differ, so that slope is rough.", "The least direct gap changes by −17 meV when squeezed and by 0 meV when stretched. Those make no single slope. The squeezed side alone gives a dE/d ln V of 0.83 eV and the stretched side 0.00, and neither counts as a result.", "The integral of the spin density's size, which is 0.20 μB per atom, changes by −0.01% when squeezed and by +0.02% when stretched, so d ln m/d ln V is 0.01.", "A slope of under 1 eV in the volume is within the method's error, so even its sign is unsure.", "The remaining notes are on the crystal's structure and ground state.", "The crystal's relaxation began in space group R-3 with 40 atoms in the primitive cell, and didn't keep that symmetry."]}, "run_times": {"this_property": ["r²SCAN+U relaxation in a fixed cell, 11 runs (40 atoms, 80 k-points, spin-polarised): from 9.0 min (4 steps) to 35 min (8 steps) on 16 vCPUs (AMD EPYC), summing to 3.9 h.", "r²SCAN+U single point with band energies, 3 runs (40 atoms, 80 k-points, bands at 66 k-points, spin-polarised): 3.6 to 5.5 min each on 16 vCPUs (AMD EPYC), summing to 14 min.", "Together these used 66 vCPU-hours."]}}